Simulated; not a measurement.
{"formula": "HfTeO5", "space_group": "C2/c", "property": "phonon spectrum", "method": {"name": "harmonic phonons by finite displacements in r²SCAN", "program": "The DFT code for the forces and phonopy 4.13 for the interpolation, with our own scripts for the force constants and sums", "known_error": "In our tests of r²SCAN on insulators without moments, the highest optical frequency at Γ, without any longitudinal shift, was typically 1.3% from the measured one (91 crystals) and the entropy at 298 K 1.2% (62), with nine in ten within about 6 and 4%, but one soft polar mode was 30% too low."}, "notes": ["The force constants are from frozen waves at 6 distinct wavevectors, on a superlattice that is at least 10 Å across.", "The LO–TO splitting is from Born charges and ε∞ found by perturbation theory with r²SCAN.", "The optical frequencies at Γ are without the shift of the longitudinal modes.", "The sums over the modes are given whether or not the crystal survives to each temperature, and leave out anharmonicity and thermal expansion.", "An instability between the calculated wavevectors could be missed, as could a weak one to a uniform strain.", "The Debye temperature is that of a Debye spectrum with the same mean frequency, and can lie far from the usual one, which rests on the sound waves.", "The dispersion's lines are in the reciprocal axes of the conventional cell, and run from Γ up to the wave that doubles the primitive cell. A point with * is interpolated, which is least sure for the lowest branches, and can make a real mode imaginary. At ζ = 0 the longitudinal modes have their shift for that direction.", "Wavevectors q are in the reciprocal axes of the conventional cell.", "The values leave out spin–orbit coupling.", "The remaining notes are on the crystal's structure and ground state.", "The gap in r²SCAN is typically 20 to 30% too narrow, by our tests."], "structure": {"cell": {"a": 8.514, "b": 6.193, "c": 7.339, "beta": 115.41}, "sites": [["Hf", "4e", 0, 0.4636, 0.25], ["Te", "4a", 0, 0, 0], ["O", "4e", 0, 0.1047, 0.25], ["O", "8f", 0.0122, 0.3045, 0.966], ["O", "8f", 0.2409, 0.023, 0.6256]], "relaxed_in": "r²SCAN", "starting_structure": "a calculated one from the Alexandria database"}, "values": {"has_imaginary_modes": false, "highest_frequency_cm-1": 977, "optical_frequencies_at_gamma_cm-1": [95, 112, 121, 134, 160, 164, 168, 191, 196, 220, 242, 252, 255, 285, 285, 313, 321, 342, 352, 355, 358, 363, 365, 394, 395, 438, 453, 498, 505, 654, 691, 698, 700, 705, 769, 798, 881, 892, 894], "highest_longitudinal_frequency_at_gamma_cm-1": 972, "frequencies_at_zone_boundary_cm-1": {"q = (1/2, 1/2, 0)": [51, 88, 92, 105, 117, 133, 142, 174, 187, 191, 209, 220, 231, 232, 252, 260, 272, 295, 313, 319, 322, 332, 341, 367, 373, 374, 411, 420, 427, 457, 505, 536, 627, 660, 701, 749, 765, 796, 813, 870, 907, 922], "q = (1, 0, 0)": [63, 72, 98, 118, 135, 138, 153, 166, 182, 186, 196, 213, 234, 247, 247, 257, 268, 298, 312, 340, 348, 349, 350, 362, 365, 380, 398, 399, 447, 455, 498, 519, 653, 697, 697, 707, 761, 797, 798, 878, 892, 948], "q = (0, 0, 1/2)": [82, 82, 112, 112, 130, 130, 139, 139, 161, 161, 177, 177, 216, 216, 265, 265, 287, 287, 312, 312, 342, 342, 373, 373, 379, 379, 420, 420, 471, 471, 494, 494, 688, 688, 698, 698, 752, 752, 874, 874, 898, 898], "q = (1, 0, 1/2)": [90, 90, 128, 128, 139, 139, 173, 173, 179, 179, 200, 200, 225, 225, 256, 256, 286, 286, 336, 336, 344, 344, 344, 344, 386, 386, 412, 412, 435, 435, 501, 501, 667, 667, 723, 723, 754, 754, 851, 851, 924, 924], "q = (1/2, 1/2, 1/2)": [94, 102, 108, 128, 129, 133, 139, 165, 188, 191, 193, 207, 214, 226, 251, 263, 285, 292, 314, 316, 328, 346, 346, 354, 371, 382, 402, 423, 435, 441, 503, 528, 635, 684, 707, 724, 760, 770, 834, 883, 889, 921]}, "dispersion_cm-1": {"(ζ, 0, 0)": {"ζ = 0": [0, 0, 0, 95, 113, 122, 134, 160, 164, 168, 191, 196, 220, 251, 255, 273, 285, 308, 313, 321, 347, 352, 355, 358, 363, 394, 395, 425, 438, 453, 498, 505, 656, 691, 698, 700, 705, 797, 881, 892, 894, 972], "ζ = 1/2*": [49, 52, 98, 108, 132, 135, 157, 158, 164, 169, 182, 223, 225, 238, 256, 266, 273, 307, 315, 320, 328, 350, 358, 361, 364, 398, 409, 420, 435, 451, 499, 513, 655, 687, 698, 722, 763, 798, 803, 844, 917, 973], "ζ = 1": [63, 72, 98, 118, 135, 138, 153, 166, 182, 186, 196, 213, 234, 247, 247, 257, 268, 298, 312, 340, 348, 349, 350, 362, 365, 380, 398, 399, 447, 455, 498, 519, 653, 697, 697, 707, 761, 797, 798, 878, 892, 948]}, "(0, ζ, 0)": {"ζ = 0": [0, 0, 0, 95, 113, 121, 134, 160, 164, 168, 193, 196, 242, 252, 255, 278, 285, 285, 320, 330, 342, 352, 355, 358, 365, 367, 394, 395, 438, 458, 505, 583, 654, 691, 698, 705, 769, 792, 798, 892, 894, 894], "ζ = 1/2*": [83, 88, 98, 116, 117, 140, 158, 168, 173, 188, 197, 201, 225, 240, 245, 260, 278, 302, 307, 325, 329, 339, 349, 358, 365, 370, 395, 405, 447, 460, 498, 558, 631, 686, 699, 710, 759, 804, 814, 880, 880, 925], "ζ = 1": [63, 72, 98, 118, 135, 138, 153, 166, 182, 186, 196, 213, 234, 247, 247, 257, 268, 298, 312, 340, 348, 349, 350, 362, 365, 380, 398, 399, 447, 455, 498, 519, 653, 697, 697, 707, 761, 797, 798, 878, 892, 948]}, "(0, 0, ζ)": {"ζ = 0": [0, 0, 0, 95, 113, 134, 134, 160, 164, 169, 191, 196, 220, 246, 255, 279, 285, 294, 313, 321, 351, 352, 358, 363, 363, 394, 395, 438, 453, 474, 498, 505, 685, 691, 698, 700, 705, 794, 873, 881, 892, 894], "ζ = 1/4*": [45, 61, 78, 109, 115, 122, 146, 155, 157, 169, 181, 190, 222, 227, 261, 267, 281, 305, 309, 316, 342, 350, 363, 369, 370, 391, 403, 433, 459, 475, 496, 500, 686, 691, 693, 703, 719, 782, 872, 878, 895, 896], "ζ = 1/2": [82, 82, 112, 112, 130, 130, 139, 139, 161, 161, 177, 177, 216, 216, 265, 265, 287, 287, 312, 312, 342, 342, 373, 373, 379, 379, 420, 420, 471, 471, 494, 494, 688, 688, 698, 698, 752, 752, 874, 874, 898, 898]}}, "density_of_states": {"bin_width_cm-1": 50, "percent_of_modes": [0, 5, 11, 10, 8, 7, 12, 9, 7, 3, 4, 0, 1, 4, 5, 4, 3, 3, 4, 0]}, "mean_frequency_cm-1": 395, "mean_frequency_by_element_cm-1": {"Hf": 160, "Te": 280, "O": 465}, "debye_temperature_of_the_mean_frequency_K": 758, "widest_gap_cm-1": 44, "branch_groups": [{"branches": 30, "range_cm-1": [0, 481], "kinetic_energy_percent": {"O": 62, "Hf": 20, "Te": 18}}, {"branches": 2, "range_cm-1": [491, 583], "kinetic_energy_percent": {"O": 90}}, {"branches": 10, "range_cm-1": [627, 977], "kinetic_energy_percent": {"O": 97}}], "zero_point_energy_meV_per_atom": 73.5, "vibrational_free_energy_meV_per_atom": {"50 K": 73, "100 K": 72, "200 K": 64, "298 K": 48, "600 K": -33, "1000 K": -196}, "vibrational_entropy_J_per_K_mol_atoms": {"50 K": 1.0, "100 K": 4.3, "200 K": 11.8, "298 K": 18.3, "600 K": 32.8, "1000 K": 44.8}, "isochoric_heat_capacity_J_per_K_mol_atoms": {"50 K": 2.5, "100 K": 7.4, "200 K": 14.4, "298 K": 18.2, "600 K": 22.7, "1000 K": 24.1}, "isochoric_specific_heat_at_298_K_J_per_g_K": 0.331, "mean_on_site_force_constant_N_per_m": {"Hf": 355, "Te": 783, "O": 260}, "rms_displacement_along_one_axis_at_298_K_Å": {"Hf": 0.055, "Te": 0.046, "O": 0.084}, "rms_displacement_along_one_axis_at_0_K_Å": {"Hf": 0.027, "Te": 0.026, "O": 0.057}, "rms_displacement_by_axis_at_298_K_Å": {"Hf": {"a": 0.05, "b": 0.056, "c": 0.063}, "Te": {"a": 0.044, "b": 0.048, "c": 0.047}, "O": {"a": 0.084, "b": 0.081, "c": 0.088}}}, "ground_state": {"method": "r²SCAN", "program": "dft", "energy_above_hull_meV_per_atom": 0, "magnetic_order": "none"}, "notes_on_the_results": {"notes": ["The zone's boundary is listed only where a wave doubles the cell. The softest mode there has 99% of its kinetic energy on O. O moves furthest."]}, "run_times": {"this_property": ["r²SCAN single point, 27 runs (14 atoms, 120 k-points): 15 to 34 s each on 4 vCPUs (AMD EPYC), summing to 12 min.", "r²SCAN single point, 81 runs (28 atoms, 60 k-points): 14 to 31 s each on 16 vCPUs (AMD EPYC), summing to 26 min.", "r²SCAN DFPT permittivity and Born charges with their ground state (14 atoms, 98 k-points, further k-points of its own for the field's response): 16 s on 16 vCPUs (AMD EPYC).", "phonopy, phonon spectrum and thermal properties from given force constants (14 atoms): 4 s on 4 vCPUs (AMD EPYC).", "phonopy, phonon density of states from given force constants (14 atoms): 2 s on 4 vCPUs (AMD EPYC).", "phonopy, phonon dispersion from given force constants (14 atoms): 2 s on 4 vCPUs (AMD EPYC).", "Together these used 7.8 vCPU-hours."]}}